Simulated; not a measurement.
{"formula": "Lu(CO3)(OH)", "space_group": "P2_12_12_1", "property": "spin–orbit splittings at the band edges", "method": {"name": "r²SCAN with spin–orbit coupling", "program": "dft", "known_error": "In our tests on 11 semiconductors with no atom heavier than tellurium, r²SCAN's split-off energies were typically 5% under the measured ones (in Carrier and Wei, arXiv:cond-mat/0403409), while its gaps are usually too narrow, and its spin splittings have had only one test against measurement (Sakano et al., arXiv:1205.3005)."}, "notes": ["The bands, and so the gap, were made self-consistent with spin–orbit coupling, with no atom moved.", "r²SCAN puts lutetium's filled 4f level too high, so it may form the valence top here or mix into it, where a real crystal's doesn't.", "Coordinates of k are in the reciprocal axes of the conventional cell.", "The remaining notes are on the crystal's structure and ground state.", "The gap in r²SCAN is typically 20 to 30% too narrow, by our tests."], "values": {"r²SCAN_gap_without_the_coupling_eV": 5.96, "r²SCAN_gap_with_the_coupling_eV": 5.92, "valence_top_at": "near k = (0, 0, 0.33)", "conduction_bottom_at": "near k = (0, 0.21, 0)", "valence_spin_splitting_meV": 10, "valence_spin_splitting_coefficient_α_eV_Å": 0.06, "conduction_spin_splitting_meV": 7}, "structure": {"cell": {"a": 4.71, "b": 6.871, "c": 8.584}, "sites": [["Lu", "4a", 0.0263, 0.1275, 0.3332], ["H", "4a", 0.1233, 0.2627, 0.0384], ["C", "4a", 0.0118, 0.045, 0.6627], ["O", "4a", 0.0017, 0.8071, 0.3794], ["O", "4a", 0.0395, 0.4398, 0.7184], ["O", "4a", 0.1857, 0.6199, 0.921], ["O", "4a", 0.229, 0.9298, 0.1213]], "relaxed_in": "r²SCAN", "starting_structure": "a guess, made by putting other elements into another crystal's structure, and relaxing or resizing it with learned potentials"}, "ground_state": {"method": "r²SCAN", "program": "dft", "energy_above_hull_meV_per_atom": 0, "magnetic_order": "none"}, "notes_on_the_results": {"notes": ["Without the coupling, neither edge is a threefold level that lies clear of the other bands, so no split-off energy is given.", "Spins at the valence edge: the band's two branches lie 10 meV apart. The edge lies 0.122 Å⁻¹ from the zone-boundary point k = (0, 0, 0.5), where time reversal makes them meet, and 5.7 meV higher than the band there. Near that point they part by 2αk, with a linear coefficient α of 0.06 eV Å along [0 0 1] and next to nothing across it. The spins keep mostly to one axis, along [0 0 1]. Their component along it makes up 100% of their squared length, with each direction of k weighted by its splitting squared. Rashba's pattern makes up 0% of the spins' squared length, with the same weights.", "Spins at the conduction edge: the band's two branches lie 6.7 meV apart. The edge lies 0.190 Å⁻¹ from Γ, where time reversal makes them meet, and 43 meV lower than the band there. That is more than the splitting, so the edge has been moved by something else, and no linear coefficient describes it."]}, "run_times": {"this_property": ["r²SCAN+SOC single point with band energies (28 atoms, 36 k-points, with a search for the band edges over many further k-points): 46 s on 16 vCPUs (AMD EPYC)."]}}